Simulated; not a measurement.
{"formula": "Zn2TeSe", "space_group": "P-4m2", "property": "point defect", "of": {"defect": "Te vacancy"}, "method": {"name": "DD-RSH-CAM supercell at one k-point, with the atoms held where r²SCAN+rVV10 left them after a search in PBEsol, and corrected for its size", "program": "VASP 6.6.1, with our DFT code for the band gap and the permittivities, and pydefect 0.10.1 for the correction", "known_error": "Seven anion vacancies' levels were 0.2 eV from measured ones on average."}, "notes": ["Charges from +2 to −2 were calculated, in a supercell of 48 atoms whose images lie 11.0 Å apart. There, at one mean-value k-point, away from Γ, VASP relaxed 13 defect structures with PBEsol, and then, with r²SCAN+rVV10, the best at each charge that the defect held. A relaxation stops, often at its first step in the second functional, once it is predicted to gain under 4 meV more in the first or 8 meV in the second, and that gain is counted. One that runs out of steps may have up to 50 meV left. The size correction (after Kumagai and Oba) uses a static permittivity of 9.9 to 10.1 by axis.", "The remaining notes are on the crystal's structure and ground state.", "The gap in r²SCAN+rVV10 is typically 20 to 30% too narrow, by our tests.", "With spin–orbit coupling a gap in r²SCAN+rVV10 is usually too narrow, so it needn't be nearer the real one than the gap without."], "caution": "The crystal's structure or ground state is in some doubt; see the notes after the results.", "structure": {"cell": {"a": 4.152, "c": 5.847}, "sites": [["Zn", "2g", 0, 0.5, 0.2686], ["Te", "1a", 0, 0, 0], ["Se", "1c", 0.5, 0.5, 0.5]], "relaxed_in": "r²SCAN+rVV10", "starting_structure": "an ordered model of a disordered alloy, made by putting other elements into a structure from the Materials Project or the Crystallography Open Database and relaxing it with the learned potential PET-OMat"}, "values": {"host_band_gap_eV": 2.43, "stable_charges": [2, 0, -2], "further_charges_may_be_stable": true, "transition_levels": [{"charges": "+2/0", "above_valence_band_eV": 1.08, "below_conduction_band_eV": 1.35}, {"charges": "0/-2", "above_valence_band_eV": 1.88, "below_conduction_band_eV": 0.55}]}, "ground_state": {"method": "r²SCAN+rVV10", "program": "our DFT code", "energy_above_hull_meV_per_atom": 25, "magnetic_order": "none"}, "repeats": [{"of": "the study of a defect in DD-RSH-CAM", "report": ["Our DFT code repeated one DD-RSH-CAM run for each charge that counts, on the structure that was picked from VASP's runs, with its own PAW files. Counting from the valence-band top, it has (+2/0) at 1.03 eV (1.08 eV); (0/−2) at 1.84 eV (1.88 eV). VASP's values are in brackets. The gap, the step from the supercell's k-point to the true valence-band top and the permittivity weren't repeated. Our DFT code's orbitals weren't examined, so VASP's runs decide which states count."], "run_times": {"this_calculation": ["Our DFT code, DD-RSH-CAM single point, 6 runs (1 k-point): from 4.0 min (47 atoms) to 18 min (47 atoms, spin-polarised, charged cell) on 16 vCPUs, summing to 47 min.", "pydefect, finite-size charge corrections, 4 runs: 2 s each on 4 vCPUs (Intel Xeon), summing to 8 s.", "Our DFT code, r²SCAN+rVV10 single point with band energies (4 atoms, 245 k-points, bands at 26 k-points): 8 s on 4 vCPUs (AMD EPYC).", "Together these used 13 vCPU-hours."]}}], "notes_on_the_results": {"notes": ["VASP then ran DD-RSH-CAM on five of the defect's structures and on the perfect cell, with the atoms held. Those are the states that were stable in r²SCAN or might become so, and the hybrid hasn't tested any other charge. The valence-band top is the perfect cell's highest level, moved by r²SCAN's step from its k-point to the true top, and the gap of 2.4 eV is DD-RSH-CAM's by our DFT code. These values leave out spin–orbit coupling, which narrows the ground state's gap by 0.23 eV. DD-RSH-CAM's share of exact exchange falls from 100% at short range to 14% at long range, which is the inverse of the crystal's electronic permittivity, and is half way between at 0.4 Å.", "As the Fermi level rises through the gap, the defect's charge goes from +2 to 0, then −2. (+2/0) lies 1.08 eV above the valence-band top and 1.35 eV below the conduction-band bottom. It takes more than one electron at once (negative U), and there the charge +1 lies 0.36 eV higher. (0/−2) lies 1.88 eV above the valence-band top and 0.55 eV below the conduction-band bottom. It takes more than one electron at once, but there the charge −1 lies 0.07 eV higher, so near that a negative U isn't shown.", "Counting from the valence-band top, the study from r²SCAN+rVV10's energies, in HSE06's gap of 2.0 eV, has (+2/0) at 0.79 eV; (0/−2) at 1.50 eV. That puts (+2/0) 1.20 eV and (0/−2) 0.48 eV below HSE06's conduction-band bottom.", "At a charge of +2, its 4 nearest Zn (at first 2.60 Å away) move about 0.5 Å outwards. At a charge of 0, its 4 nearest Zn (at first 2.60 Å away) move by up to 0.4 Å outwards and 0.7 Å inwards. At a charge of −2, its 4 nearest Zn (at first 2.60 Å away) move about 0.6 Å inwards.", "The remaining notes are on the crystal's structure and ground state.", "Another structure of this formula, one from Alexandria in space group I-42d, lies 11 meV per atom below the crystal."]}, "run_times": {"this_property": ["Our DFT code, r²SCAN DFPT permittivity and Born charges with their ground state (4 atoms, 216 k-points, 1,000-point k-mesh for the density and further k-points of its own for the field's response): 64 s on 4 vCPUs (AMD EPYC).", "Our DFT code, RPA@r²SCAN dielectric matrix at one q-point with its ground state (4 atoms, 4 k-points, 905 empty bands, 150 eV screening cutoff): 8 s on 16 vCPUs (AMD EPYC).", "Our DFT code, DD-RSH-CAM single point (4 atoms, 245 k-points): 20 s on 16 vCPUs (AMD EPYC).", "Our DFT code, DD-RSH-CAM's screened stand-in single point with band energies (4 atoms, 245 k-points, bands at 2 k-points): 50 s on 16 vCPUs (AMD EPYC).", "Our DFT code, r²SCAN single point, 2 runs (4 atoms): 8 s (96 k-points) and 14 s (392 k-points) on 4 vCPUs (Intel Xeon).", "Our DFT code, r²SCAN single point with band energies, 3 runs (4 atoms): from 7 s (96 k-points, bands at 3 k-points) to 19 s (96 k-points, bands at 78 k-points) on 4 vCPUs (Intel Xeon), summing to 35 s.", "Our DFT code, HSE06 single point with band energies (4 atoms, 108 k-points, bands at 1 k-point): 13 s on 16 vCPUs (AMD EPYC).", "Our DFT code, r²SCAN DFPT Γ-point phonons, permittivity and Born charges with their ground state (4 atoms, 150 k-points, 968-point k-mesh for the density and further k-points of its own for the field's response): 1.9 min on 4 vCPUs (Intel Xeon).", "pydefect, finite-size charge corrections, 18 runs: 2 to 3 s each on 4 vCPUs, summing to 42 s.", "Its runs, timed or not, include those on the perfect crystal, and the semilocal search for the defect's structures."]}}